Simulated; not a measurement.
{"formula": "CsAgRhF6", "space_group": "P312", "property": "effective masses", "method": {"name": "r²SCAN without spin–orbit coupling or phonons, as the bare bands' conductivity masses, averaged over each edge's carriers at 300 K", "program": "Our DFT code and BoltzTraP2 26.3.1"}, "notes": ["A carrier's mass is the harmonic mean over directions.", "The distance to the next band is the least at one k-point, among the states within 0.1 eV of the edge.", "The masses are averaged over magnetic domains.", "The moments are held in their order, which a real crystal may have lost at 300 K. Another order, even of nearly the same energy, can halve or double a heavy mass.", "Values are capped at 50 mₑ. A heavier mass is only rough, and the interpolation's noise can make it far too light.", "The remaining notes are on the crystal's structure and ground state.", "r²SCAN can choose the wrong magnetic order, or give one to a crystal that really has none."], "caution": "Some of these results are doubtful; see the notes after them.", "structure": {"cell": {"a": 5.955, "c": 6.086}, "sites": [["Cs", "1a", 0, 0, 0], ["Ag", "1d", "1/3", "2/3", 0.5], ["Rh", "1f", "2/3", "1/3", 0.5], ["F", "6l", 0.4044, 0.0599, 0.6773]], "relaxed_in": "r²SCAN", "starting_structure": "a calculated one from the Alexandria database"}, "values": {"electron_mass_mₑ": 41, "electron_masses_by_direction_mₑ": {"in the ab plane": 31, "along c": "over 50"}, "electron_density_of_states_mass_mₑ": 15, "effective_density_of_conduction_states_at_300_K_per_cm3": 1.4e+21, "distance_to_the_next_conduction_band_of_its_spin_eV": 2.35, "hole_mass_mₑ": 22, "hole_masses_by_direction_mₑ": {"in the ab plane": 15, "along c": "over 50"}, "hole_density_of_states_mass_mₑ": 15, "effective_density_of_valence_states_at_300_K_per_cm3": 1.4e+21, "distance_to_the_next_valence_band_of_its_spin_eV": 0.01}, "ground_state": {"method": "r²SCAN", "program": "our DFT code", "energy_above_hull_meV_per_atom": 33, "magnetic_order": "antiferromagnetic", "kind_of_order_is_decided_in_this_method": false}, "repeats": [{"of": "a calculation of effective masses", "report": ["Carrier masses, on the structure that our DFT code relaxed, by BoltzTraP2 on VASP's bands in r²SCAN without spin–orbit coupling, whose gap is 0.25 eV. They are averaged over the carriers in all of a band edge's valleys at 300 K, with one relaxation time, and over magnetic domains.", "Electrons: 30.7 mₑ in the ab plane and 120 along c, with a harmonic mean of 40.8. Their density-of-states mass, with all bands and valleys, is 14.6 mₑ. At the edge's own wavevector, the next band of its spin lies 2.43 eV higher. Among the states within 0.1 eV of the edge, that vertical distance falls to about 2.33 eV.", "Holes: 15.2 mₑ in the ab plane and 630 along c, with a harmonic mean of 22.6. Their density-of-states mass, with all bands and valleys, is 14.9 mₑ. At the edge's own wavevector, the next band of its spin lies 0.11 eV lower. Among the states within 0.1 eV of the edge, that vertical distance falls to about 0.01 eV.", "A mass over 50 mₑ is only rough, and the interpolation's noise can make it far too light.", "The magnetic cell is twice as large as the crystal's primitive cell. That folds the bands, so the next band can be the same one, brought from another wavevector.", "Each run chooses its own uniform k-mesh, which here has 147 points, so part of any difference from another run may be the mesh's."], "run_times": {"this_calculation": ["BoltzTraP2, band interpolation and Boltzmann transport (18 atoms, 14 bands, 113 irreducible k-points): 4 s on 4 vCPUs (AMD EPYC)."]}}], "notes_on_the_results": {"notes": ["Electrons: 30.6 mₑ in the ab plane and 120 along c, with a harmonic mean of 40.5. Their density-of-states mass, with all bands and valleys, is 14.6 mₑ. At the edge's own wavevector, the next band of its spin lies 2.45 eV higher. Among the states within 0.1 eV of the edge, that vertical distance falls to about 2.35 eV.", "Holes: 14.8 mₑ in the ab plane and 630 along c, with a harmonic mean of 22.0. Their density-of-states mass, with all bands and valleys, is 14.8 mₑ. At the edge's own wavevector, the next band of its spin lies 0.11 eV lower. Among the states within 0.1 eV of the edge, that vertical distance falls to about 0.01 eV.", "The gap of these bands, 0.24 eV, is well under HSE06's, 1.61, so their edges may be other states than the real ones, or have other shapes.", "The magnetic cell is twice as large as the crystal's primitive cell. That folds the bands, so the next band can be the same one, brought from another wavevector.", "The remaining notes are on the crystal's structure and ground state.", "Another structure of this formula, one built by analogy with a form of CsAgGaF₆, in space group Pnma, lies 29 meV per atom below the crystal.", "The magnetic order is undecided, since the states that were compared may fill their orbitals differently.", "In its magnetic order, a distortion strains the crystal by up to 0.6% and shifts atoms by up to 0.02 Å, which is averaged out in the structure that is given.", "Without a U, the gap in r²SCAN of a compound with moments on an open d shell can be several times too narrow.", "The ground state leaves out spin–orbit coupling, which is strong on Rh, and can change or remove the moments, and with them the order and any gap."], "on_the_method": {"known_error": "We have no test on magnets or on bands as narrow as its electrons' and holes', whose masses depend strongly on the functional, and whose real carriers often hop as small polarons."}}, "run_times": {"this_property": ["Our DFT code, r²SCAN single point with band energies, 4 runs (18 atoms, 120 k-points, spin-polarised): from 36 s (bands at 112 k-points) to 1.8 min (bands at 320 k-points) on 16 vCPUs, summing to 4.8 min.", "BoltzTraP2, band interpolation and Boltzmann transport (18 atoms, 14 bands, 120 irreducible k-points): 5 s on 4 vCPUs (AMD EPYC).", "Together these used 77 vCPU-minutes."]}}